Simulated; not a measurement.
{"series": "Core levels after adsorption of the methylaluminium chlorides on fluorinated monoclinic HfO₂(-111), with 18.3 F per nm²", "what_changes": "the number of Cl", "about": "These values are gathered from the members' own records, and the series may have further members that aren't given here. A pair of members is compared in the methods that have both. The methods disagree on it if two put it in opposite orders, each by more than any stated margin, and it's otherwise too close to tell if one is within that margin. Signs are counted likewise. A percentage is null where the mean size is within the margin. Agreement between methods doesn't show that they're right.", "quantities": [{"quantity": "Al 2p3/2 binding energy from the clean face's vacuum level, in eV", "methods_and_checks": ["Plane-wave PAW DFT in VASP 6.6.1, as the difference of total energies with and without a core hole, corrected on a surface for the hole's periodic images. Each functional takes the same structure, which r²SCAN+rVV10 in our DFT code relaxed, mostly from a learned potential's proposal. Each element's binding energies are tied to one measured line, so the functionals' agreement on their size shows little, and it's their changes between members that test them. The runs have a frozen core, and on our test molecules r²SCAN's 2p shifts of Al, Si, P and S were on average 6 to 7% larger than all-electron PySCF's, by up to 0.6 eV, and some metals' were off by as large a share or more. A small shift whose initial- and final-state parts nearly cancel can be off by a larger one. A member with unlike atoms of an element gives the sort that its note names. Unless the quantity names an element, that atom can be of another element from one member to the next, as the one that binds comes first. Outside metals each face has its own zero, its vacuum level, so a change of binding energy between faces includes that of their potentials, and spectra wouldn't show it as it stands. Members can differ in their site and coverage, and their own records have the known errors."], "members": [{"member": "AlMe3", "note": "2p3/2 of Al in AlMe3, bonded to 2 C, and to F of the surface; its own record has a doubt; its sort is unchecked against measurements", "r²SCAN": 80.42, "HSE06": 80.47, "PBEsol": 80.24}, {"member": "AlMe2Cl", "note": "2p3/2 of Al in AlMe2Cl, bonded to 2 C and Cl, and to F of the surface; its sort is unchecked against measurements", "r²SCAN": 79.7, "HSE06": 79.71, "PBEsol": 79.56}, {"member": "AlCl3", "note": "2p3/2 of Al in AlCl3, bonded to 3 Cl, and to F of the surface; its sort is unchecked against measurements", "r²SCAN": 82.16, "HSE06": 82.21, "PBEsol": 81.81}], "agreement": {"margin": 0.1, "all methods": {"on_each_member's_sign": {"agree": 3, "disagree": 0}, "on_each_pair's_order": {"agree": 3, "disagree": 0}}, "HSE06 against r²SCAN": {"on_each_member's_sign": {"agree": 3, "disagree": 0}, "on_each_pair's_order": {"agree": 3, "disagree": 0}, "mean_difference": 0.0367, "mean_absolute_difference_as_percent_of_the_mean_size": 0.0, "mean_absolute_difference_in_changes_between_members_as_percent_of_their_mean_size": 1.6}, "PBEsol against r²SCAN": {"on_each_member's_sign": {"agree": 3, "disagree": 0}, "on_each_pair's_order": {"agree": 3, "disagree": 0}, "mean_difference": -0.223, "mean_absolute_difference_as_percent_of_the_mean_size": 0.3, "mean_absolute_difference_in_changes_between_members_as_percent_of_their_mean_size": 8.5}}}, {"quantity": "shift of the named atom's line from the free molecule's, in eV", "methods_and_checks": ["Plane-wave PAW DFT in VASP 6.6.1, as the difference of total energies with and without a core hole, corrected on a surface for the hole's periodic images. Each functional takes the same structure, which r²SCAN+rVV10 in our DFT code relaxed, mostly from a learned potential's proposal. Each element's binding energies are tied to one measured line, so the functionals' agreement on their size shows little, and it's their changes between members that test them. The runs have a frozen core, and on our test molecules r²SCAN's 2p shifts of Al, Si, P and S were on average 6 to 7% larger than all-electron PySCF's, by up to 0.6 eV, and some metals' were off by as large a share or more. A small shift whose initial- and final-state parts nearly cancel can be off by a larger one. A member with unlike atoms of an element gives the sort that its note names. Unless the quantity names an element, that atom can be of another element from one member to the next, as the one that binds comes first. Outside metals each face has its own zero, its vacuum level, so a change of binding energy between faces includes that of their potentials, and spectra wouldn't show it as it stands. Members can differ in their site and coverage, and their own records have the known errors."], "members": [{"member": "AlMe3", "note": "2p3/2 of Al in AlMe3, bonded to 2 C, and to F of the surface; counted from free AlMe3's Al bonded to 3 C; its own record has a doubt; its sort is unchecked against measurements", "r²SCAN": 1.08, "HSE06": 1.16, "PBEsol": 0.92}, {"member": "AlMe2Cl", "note": "2p3/2 of Al in AlMe2Cl, bonded to 2 C and Cl, and to F of the surface; counted from free AlMe2Cl's Al bonded to 2 C and Cl; its sort is unchecked against measurements", "r²SCAN": -0.75, "HSE06": -0.72, "PBEsol": -0.81}, {"member": "AlCl3", "note": "2p3/2 of Al in AlCl3, bonded to 3 Cl, and to F of the surface; counted from free AlCl3's Al bonded to 3 Cl; its sort is unchecked against measurements", "r²SCAN": -0.48, "HSE06": -0.43, "PBEsol": -0.6}], "agreement": {"margin": 0.1, "all methods": {"on_each_member's_sign": {"agree": 3, "disagree": 0}, "on_each_pair's_order": {"agree": 3, "disagree": 0}}, "HSE06 against r²SCAN": {"on_each_member's_sign": {"agree": 3, "disagree": 0}, "on_each_pair's_order": {"agree": 3, "disagree": 0}, "mean_difference": 0.0533, "mean_absolute_difference_as_percent_of_the_mean_size": 6.9, "mean_absolute_difference_in_changes_between_members_as_percent_of_their_mean_size": 2.7}, "PBEsol against r²SCAN": {"on_each_member's_sign": {"agree": 3, "disagree": 0}, "on_each_pair's_order": {"agree": 3, "disagree": 0}, "mean_difference": -0.113, "mean_absolute_difference_as_percent_of_the_mean_size": 14.7, "mean_absolute_difference_in_changes_between_members_as_percent_of_their_mean_size": 5.5}}}, {"quantity": "C 1s binding energy from the clean face's vacuum level, in eV", "methods_and_checks": ["Plane-wave PAW DFT in VASP 6.6.1, as the difference of total energies with and without a core hole, corrected on a surface for the hole's periodic images. Each functional takes the same structure, which r²SCAN+rVV10 in our DFT code relaxed, mostly from a learned potential's proposal. Each element's binding energies are tied to one measured line, so the functionals' agreement on their size shows little, and it's their changes between members that test them. The runs have a frozen core, and on our test molecules r²SCAN's 2p shifts of Al, Si, P and S were on average 6 to 7% larger than all-electron PySCF's, by up to 0.6 eV, and some metals' were off by as large a share or more. A small shift whose initial- and final-state parts nearly cancel can be off by a larger one. A member with unlike atoms of an element gives the sort that its note names. Unless the quantity names an element, that atom can be of another element from one member to the next, as the one that binds comes first. Outside metals each face has its own zero, its vacuum level, so a change of binding energy between faces includes that of their potentials, and spectra wouldn't show it as it stands. Members can differ in their site and coverage, and their own records have the known errors."], "members": [{"member": "AlMe3", "note": "1s of C in AlMe3, bonded to 3 H, and to Hf of the surface; its own record has a doubt; its sort is unchecked against measurements", "r²SCAN": 290.15, "HSE06": 290.25, "PBEsol": 290.11}, {"member": "AlMe2Cl", "note": "1s of C in AlMe2Cl, bonded to 3 H and Al; its sort is unchecked against measurements", "r²SCAN": 288.84, "HSE06": 288.9, "PBEsol": 288.92}], "agreement": {"margin": 0.1, "all methods": {"on_each_member's_sign": {"agree": 2, "disagree": 0}, "on_each_pair's_order": {"agree": 1, "disagree": 0}}, "HSE06 against r²SCAN": {"on_each_member's_sign": {"agree": 2, "disagree": 0}, "on_each_pair's_order": {"agree": 1, "disagree": 0}, "mean_difference": 0.08, "mean_absolute_difference_as_percent_of_the_mean_size": 0.0, "mean_absolute_difference_in_changes_between_members_as_percent_of_their_mean_size": 3.1}, "PBEsol against r²SCAN": {"on_each_member's_sign": {"agree": 2, "disagree": 0}, "on_each_pair's_order": {"agree": 1, "disagree": 0}, "mean_difference": 0.02, "mean_absolute_difference_as_percent_of_the_mean_size": 0.0, "mean_absolute_difference_in_changes_between_members_as_percent_of_their_mean_size": 9.2}}}, {"quantity": "shift from the substrate's own line, of a surface atom that the species has changed, in eV", "methods_and_checks": ["Plane-wave PAW DFT in VASP 6.6.1, as the difference of total energies with and without a core hole, corrected on a surface for the hole's periodic images. Each functional takes the same structure, which r²SCAN+rVV10 in our DFT code relaxed, mostly from a learned potential's proposal. Each element's binding energies are tied to one measured line, so the functionals' agreement on their size shows little, and it's their changes between members that test them. The runs have a frozen core, and on our test molecules r²SCAN's 2p shifts of Al, Si, P and S were on average 6 to 7% larger than all-electron PySCF's, by up to 0.6 eV, and some metals' were off by as large a share or more. A small shift whose initial- and final-state parts nearly cancel can be off by a larger one. A member with unlike atoms of an element gives the sort that its note names. Unless the quantity names an element, that atom can be of another element from one member to the next, as the one that binds comes first. Outside metals each face has its own zero, its vacuum level, so a change of binding energy between faces includes that of their potentials, and spectra wouldn't show it as it stands. Members can differ in their site and coverage, and their own records have the known errors."], "members": [{"member": "AlMe3", "note": "4f7/2 of surface Hf bonded to 3 O and 4 F, and to C of the species; its own record has a doubt; its sort is unchecked against measurements. Its energy was slow to settle, probably as electrons drifted into a level that the hole pulls down, so every functional's value may include some or all of that transfer.", "HSE06": 0.57, "PBEsol": 0.56}, {"member": "AlMe2Cl", "note": "4f7/2 of surface Hf bonded to 3 O and 4 F, and to Cl of the species; its own record has a doubt; its sort is unchecked against measurements. Its energy was slow to settle, probably as electrons drifted into a level that the hole pulls down, so every functional's value may include some or all of that transfer.", "HSE06": 1.1, "PBEsol": 0.99}, {"member": "AlCl3", "note": "4f7/2 of surface Hf bonded to 5 F and 2 O, and to Cl of the species; its own record has a doubt; its sort is unchecked against measurements. Its energy was slow to settle, probably as electrons drifted into a level that the hole pulls down, so every functional's value may include some or all of that transfer.", "r²SCAN": 2.09, "HSE06": 2.19, "PBEsol": 1.98}]}, {"quantity": "Cl 2p3/2 binding energy from the clean face's vacuum level, in eV", "methods_and_checks": ["Plane-wave PAW DFT in VASP 6.6.1, as the difference of total energies with and without a core hole, corrected on a surface for the hole's periodic images. Each functional takes the same structure, which r²SCAN+rVV10 in our DFT code relaxed, mostly from a learned potential's proposal. Each element's binding energies are tied to one measured line, so the functionals' agreement on their size shows little, and it's their changes between members that test them. The runs have a frozen core, and on our test molecules r²SCAN's 2p shifts of Al, Si, P and S were on average 6 to 7% larger than all-electron PySCF's, by up to 0.6 eV, and some metals' were off by as large a share or more. A small shift whose initial- and final-state parts nearly cancel can be off by a larger one. A member with unlike atoms of an element gives the sort that its note names. Unless the quantity names an element, that atom can be of another element from one member to the next, as the one that binds comes first. Outside metals each face has its own zero, its vacuum level, so a change of binding energy between faces includes that of their potentials, and spectra wouldn't show it as it stands. Members can differ in their site and coverage, and their own records have the known errors."], "members": [{"member": "AlMe2Cl", "note": "2p3/2 of Cl in AlMe2Cl, bonded to Al, and to Hf of the surface; its sort is unchecked against measurements", "r²SCAN": 205.27, "HSE06": 205.31, "PBEsol": 205.21}, {"member": "AlCl3", "note": "2p3/2 of Cl in AlCl3, bonded to Al, and to Hf of the surface; its sort is unchecked against measurements", "r²SCAN": 206.62, "HSE06": 206.72, "PBEsol": 206.51}], "agreement": {"margin": 0.1, "all methods": {"on_each_member's_sign": {"agree": 2, "disagree": 0}, "on_each_pair's_order": {"agree": 1, "disagree": 0}}, "HSE06 against r²SCAN": {"on_each_member's_sign": {"agree": 2, "disagree": 0}, "on_each_pair's_order": {"agree": 1, "disagree": 0}, "mean_difference": 0.07, "mean_absolute_difference_as_percent_of_the_mean_size": 0.0, "mean_absolute_difference_in_changes_between_members_as_percent_of_their_mean_size": 4.4}, "PBEsol against r²SCAN": {"on_each_member's_sign": {"agree": 2, "disagree": 0}, "on_each_pair's_order": {"agree": 1, "disagree": 0}, "mean_difference": -0.085, "mean_absolute_difference_as_percent_of_the_mean_size": 0.0, "mean_absolute_difference_in_changes_between_members_as_percent_of_their_mean_size": 3.7}}}]}